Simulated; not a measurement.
{"formula": "LaCoB3O7", "space_group": "Cmme", "property": "band gap", "method": {"name": "HSE06, without phonons or spin–orbit coupling", "program": "dft", "known_error": "In our tests on 44 magnetic insulators of 3d metals, HSE06 missed the measured gap, mostly an edge of absorption, by 0.7 eV on average, and was usually too wide."}, "notes": ["Whether the gap is direct is judged in the zone of the magnetic cell, which is twice as large as the crystal's primitive cell and folds its bands.", "Excitations within a partly filled d shell can absorb light far below this gap.", "The remaining notes are on the crystal's structure and ground state.", "r²SCAN+U can choose the wrong magnetic order, or give one to a crystal that really has none."], "values": {"band_gap_eV": 4.17, "gap_type": "direct", "least_direct_gap_eV": 4.17, "sizes_of_the_largest_moments_within_atomic_spheres_μB": {"Co": 2.58}}, "structure": {"cell": {"a": 8.038, "b": 11.854, "c": 4.652}, "sites": [["La", "4e", 0.25, 0.25, 0], ["Co", "4c", 0, 0, 0], ["B", "4b", 0.25, 0, 0.5], ["B", "8m", 0, 0.1352, 0.4601], ["O", "4g", 0, 0.25, 0.3262], ["O", "8m", 0, 0.14, 0.7624], ["O", "16o", 0.1476, 0.0764, 0.321]], "relaxed_in": "r²SCAN+U (U = 2.3 eV on Co)", "starting_structure": "a guess, made by putting other elements into another crystal's structure, and relaxing or resizing it with learned potentials"}, "ground_state": {"method": "r²SCAN+U", "program": "dft", "energy_above_hull_meV_per_atom": 0, "band_gap_eV": 3.1, "magnetic_order": "antiferromagnetic"}, "run_times": {"this_property": ["HSE06 single point with band energies (48 atoms, 16 k-points, bands at 4 k-points, spin-polarised): 89 s on 16 vCPUs (AMD EPYC)."]}}